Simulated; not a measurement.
{"formula": "Rb2Cd2Po2S", "space_group": "C2/m", "property": "refractive index and optical absorption", "method": {"name": "r²SCAN+rVV10 by independent particles, moved to HSE06's gap, without excitons, local fields, phonons or spin–orbit coupling", "program": "dft", "known_error": "In our tests on 54 crystals with direct gaps over 1.2 eV, it missed the refractive index measured below the gap by 3% on average, while Abbe numbers were about a quarter too high, and absorption near the edge was often only half the measured."}, "notes": ["If p, d or f levels of Po form a band edge, spin–orbit coupling mixes them, which can shrink the spread between polarisations.", "The onsets share the error of HSE06's gap. We have no test against measurement on compounds of Po or At, and in our tests on 56 of Tl, Pb or Bi, HSE06 without spin–orbit coupling missed the measured gap by 0.5 eV on average, and was usually too wide.", "The remaining notes are on the crystal's structure and ground state.", "Nearly all the compounds of Po from which the hull is built are copies of like elements' compounds, so a missing competing phase is likelier than usual.", "Without spin–orbit coupling, the gap in r²SCAN+rVV10 of a compound of Pb, Bi or Po can be far wider than the real one, as it is in PbTe and Bi₂Te₃.", "With spin–orbit coupling a gap in r²SCAN+rVV10 is usually too narrow, so it needn't be nearer the real one than the gap without."], "caution": "Some of these results are doubtful; see the notes after them.", "structure": {"cell": {"a": 14.61, "b": 4.665, "c": 8.612, "beta": 121.38}, "sites": [["Rb", "4i", 0.4483, 0, 0.7005], ["Cd", "4i", 0.189, 0, 0.0748], ["Po", "4i", 0.1825, 0, 0.7184], ["S", "2a", 0, 0, 0]], "relaxed_in": "r²SCAN+rVV10", "starting_structure": "a guess, made by putting other elements into another crystal's structure, with its cell estimated from like compounds, by learned potentials and a fit to DFT's volumes"}, "values": {"refractive_index_at_long_wavelengths": 2.51, "electronic_permittivity": 6.3, "refractive_index_at_589_nm": 2.95, "refractive_index_at_589_nm_by_polarisation": {"at 26° from c": 2.77, "at 58° from a": 2.9, "along b": 3.17}, "birefringence_at_long_wavelengths": 0.183, "birefringence_at_589_nm": 0.401, "abbe_number": null, "onset_of_direct_absorption_at_1_per_μm_eV": 1.77, "onset_above_band_gap_eV": 0.1, "onset_of_direct_absorption_at_10_per_μm_eV": 2.4, "direct_absorption_at_589_nm_per_μm": 4.6, "efficiency_of_an_ideal_solar_cell_0.5_μm_thick_by_direct_absorption_percent": 26.3}, "ground_state": {"method": "r²SCAN+rVV10", "program": "dft", "energy_above_hull_meV_per_atom": 0, "magnetic_order": "none"}, "notes_on_the_results": {"notes": ["Every transition is moved up by 0.30 eV, which makes the least direct gap 1.68 eV, as in HSE06. That is also its band gap.", "The transition across r²SCAN+rVV10's least direct gap, at Γ, is allowed: its Kane energy 2|p|²/m is 3.14 eV, as a mean over polarisations.", "Some polarisation reaches 1 per μm at 1.69 eV, and at 1.88 eV all of them do, a spread of 0.19 eV. The first polarisation lies along b and the last at 10° from c, 90° apart.", "Up to 9 eV, the mean ε₂, smoothed by 0.1 eV, has peaks of 7.8 at 3.4 eV and 8.4 at 5.2 eV.", "Light of 589 nm lies above the direct gap, so the index there is the real part of a complex one, which we haven't tested and which can change fast with the wavelength. The mean index rises by 0.0982 from 656 to 486 nm, for an Abbe number of 19.9, which doesn't count, since the crystal absorbs at or near those wavelengths.", "Sunlight (AM1.5G) offers 23.2 mA/cm² above the band gap of 1.68 eV, of which a film 500 nm thick on a mirror, with no reflection at its front, absorbs 20.8. With only the radiative loss of a perfect absorber with that gap, a film's efficiency would be 26.3%.", "Spin–orbit coupling, which is left out, narrows the least direct gap by 0.62 eV, and may move the onsets by as much. The absorption at 589 nm could then be much stronger. A solar cell's efficiency could be far from this one."]}, "run_times": {"this_property": ["HSE06 single point with band energies (7 atoms, 72 k-points, bands at 4 k-points): 27 s on 16 vCPUs (Intel Xeon).", "r²SCAN+rVV10 single point with independent-particle optics, 2 runs (7 atoms, 72 k-points): 35 s (1 k-point for the optics, 13 empty bands) and 6.4 min (43 empty bands, k·p interpolation between the k-points) on 4 vCPUs (Intel Xeon).", "Together these used 35 vCPU-minutes."]}}